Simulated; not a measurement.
{"formula": "K2AuBi", "space_group": "Cmcm", "property": "spin–orbit splittings at the band edges", "method": {"name": "r²SCAN with spin–orbit coupling", "program": "dft", "known_error": "In our tests on 11 semiconductors with no atom heavier than tellurium, r²SCAN's split-off energies were typically 5% under the measured ones (in Carrier and Wei, arXiv:cond-mat/0403409), while its gaps are usually too narrow, and its spin splittings have had only one test against measurement (Sakano et al., arXiv:1205.3005)."}, "notes": ["The bands, and so the gap, were made self-consistent with spin–orbit coupling, with no atom moved.", "The crystal has an inversion, which with time reversal keeps every level twofold, so no band's spins are split.", "Coordinates of k are in the reciprocal axes of the conventional cell.", "The remaining notes are on the crystal's structure and ground state.", "With spin–orbit coupling a gap in r²SCAN+rVV10 is usually too narrow, so it needn't be nearer the real one than the gap without."], "caution": "The crystal's structure or ground state is in some doubt; see the notes after the results.", "structure": {"cell": {"a": 10.576, "b": 7.872, "c": 6.583}, "sites": [["K", "8g", 0.1702, 0.3214, 0.25], ["Au", "4a", 0, 0, 0], ["Bi", "4c", 0, 0.721, 0.25]], "relaxed_in": "r²SCAN+rVV10", "starting_structure": "a calculated one from the Materials Project"}, "values": {"r²SCAN_gap_without_the_coupling_eV": 1.23, "r²SCAN_gap_with_the_coupling_eV": 1.1, "valence_top_at": "near k = (0, 0.4, 0.38)", "conduction_bottom_at": "Γ", "valence_spin_splitting_meV": 0, "valence_spin_splitting_coefficient_α_eV_Å": 0, "conduction_spin_splitting_meV": 0, "conduction_spin_splitting_coefficient_α_eV_Å": 0}, "ground_state": {"method": "r²SCAN+rVV10", "program": "dft", "energy_above_hull_meV_per_atom": 0, "magnetic_order": "none"}, "notes_on_the_results": {"notes": ["Without the coupling, the conduction edge at Γ has three levels within 457 meV. With it, the second pair of levels there lies 310 meV higher than the first, and the third 521 meV higher. The closest fit to one threefold level has a split-off energy of 237 meV. That doesn't count as a value, since levels so far apart may be unrelated, and fit by chance.", "Without the coupling, the valence edge isn't a threefold level that lies clear of the other bands, so it gets no split-off energy.", "The remaining notes are on the crystal's structure and ground state.", "Spin–orbit coupling narrows the gap in r²SCAN+rVV10 little, if at all. In our tests on such compounds of Pb, Bi or Po, that gap was typically 20 to 30% narrower than HSE06's, which may itself be too wide."]}, "run_times": {"this_property": ["r²SCAN single point, 2 runs (8 atoms): 7 s (36 k-points) and 12 s (144 k-points) on 4 vCPUs (AMD EPYC).", "r²SCAN single point with band energies, 2 runs (8 atoms, 36 k-points): 12 s (bands at 30 k-points) and 15 s (bands at 53 k-points) on 4 vCPUs (AMD EPYC).", "r²SCAN+SOC single point with band energies (8 atoms, 36 k-points, with a search for the band edges over many further k-points): 17 s on 16 vCPUs (AMD EPYC).", "Together these used 7.6 vCPU-minutes."]}}